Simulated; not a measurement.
{"title": "Co-reactant's ligand exchange, on α-cristobalite SiO₂(101) with 4.9 single silanols per nm²: first Mo(NtBu)₂(NMe₂)₂ binds at O–H and loses NMe₂ as HNMe₂; and in this step H₂S replaces the grafted group's NMe₂ with SH, releasing HNMe₂", "sort": "co-reactant's ligand exchange", "process": "Steps of this sort occur in a co-reactant's half-cycle of atomic layer deposition. These molecules and this surface are one of many combinations that were calculated for comparison, and need not be a working process.", "equation": "O–Mo(NtBu)₂(NMe₂)* + H₂S → O–Mo(NtBu)₂(SH)* + HNMe₂", "notation": "A star marks what is bound to the surface. The atoms before a grafted atom count the surface's hydrogens that its ligands have taken, and it may be bonded to more. NtBu is tert-butylimido and NMe₂ is dimethylamido.", "surface": "α-cristobalite SiO₂(101) with 4.9 single silanols per nm², carrying the product of O–H* + Mo(NtBu)₂(NMe₂)₂ → O–Mo(NtBu)₂(NMe₂)* + HNMe₂. Its Mo atom is bonded to one O of the face's own", "molecules": ["Mo(NtBu)₂(NMe₂)₂, bis(tert-butylimido)bis(dimethylamido)molybdenum", "H₂S, hydrogen sulfide", "HNMe₂, dimethylamine"], "series": [{"series": "on α-cristobalite SiO₂(101) with 4.9 single silanols per nm²: first M(NtBu)₂(NMe₂)₂ binds at O–H and loses NMe₂ as HNMe₂; and in this step H₂S replaces the grafted group's NMe₂ with SH, releasing HNMe₂", "what_changes": "the central atom M", "here": "Mo"}, {"series": "on α-cristobalite SiO₂(101) with 4.9 single silanols per nm²: first Mo(NtBu)₂(NMe₂)₂ binds at O–H and loses NMe₂ as HNMe₂; and in this step HY replaces the grafted group's NMe₂ with Y, releasing HNMe₂", "what_changes": "the molecule HY", "here": "H₂S"}], "method": {"slab": "The slab was cut from the bulk crystal, with two sheets of tetrahedra. Its lowest layers are held at the bulk's places, and their cut bonds are capped with H. Its top was annealed with the learned potential PET-MAD-S 1.6, and r²SCAN+rVV10 then chose among several forms. The cell has r²SCAN+rVV10's own lattice constants. For this record DFT relaxed all but the 40 held atoms of the slab's 149 (MoSi₃₂C₁₀H₃₉N₃O₆₄), in a periodic cell of 12.86 by 12.86 Å at 99° (1.63 nm²) that is 27.5 Å high.", "dft": "Plane-wave PAW DFT in our DFT code, with a cutoff of 540 eV (around which the plane waves fade out), the Γ point alone, Gaussian smearing of 0.01 eV and a dipole correction. Each gas is one molecule in a box, at the same cutoff. Structures were converged on r²SCAN+rVV10's own forces, to 0.03 eV/Å unless a doubt says otherwise, by our optimiser, in which a learned potential only chooses the next point. Each energy is then a single point with a search for lower electronic states, magnetic ones included. The values in HSE06-D3(BJ), rev-vdW-DF2, RPBE and ωB97M-V are such single points on r²SCAN+rVV10's structures, and not those methods' own minima or saddles. RPBE has no dispersion term, so can put a state that dispersion binds, as it does a large adsorbed molecule, far too high.", "search": "Paths were searched with the potential PET-MAD (PET-MAD-S 1.6, learned from r²SCAN without spin), with D3(BJ) added. From 3 choices of reacting atoms it relaxed 201 poses with the bonds half made, tried to climb from 34 of them to saddles, and drove the bonds from 20 other starts, and found 40 paths, repeats included. The choices were of these sorts: at the grafted Mo, with the molecule's hydrogen going straight to the NMe₂; at the grafted Mo, with the molecule's proton passed on by an OH bonded to one Si. A second learned potential made 160 further searches for saddles and relaxed 200 poses of the adsorbed gas. 5 of the lowest paths were then tried in DFT. The record gives one that runs downhill from the gas if there is one, and otherwise the lowest, preferring those without side reactions. Each saddle has a negative curvature in DFT, and was followed down on both sides. A lower path, or another reaction altogether, may exist. Any barrier between the gas and the path's start wasn't searched for in DFT.", "zero_point_terms": "They are harmonic, from the vibrations of 19 atoms at and around the reacting bonds, with all the others held. Each is for r²SCAN+rVV10's own states, and needn't suit a method whose value is between others.", "warnings": "The optimiser's points go through the program's interface for dynamics, which can warn of a trajectory's energy whenever the search jumps to an unrelated structure. A real change of electronic state at a given structure shows against its single point, and is then listed as a doubt."}, "known_errors": ["This sort of step missed our check against measurements. Against 4 measured apparent activation energies, of silanes with silica's OH and of water with Al–CH₃, with zero-point terms added, r²SCAN+rVV10 was off by 0.27 eV on average (31% of their mean size), and too low in 2. On the same structures the error was 0.26 eV (30%) in HSE06-D3(BJ), 0.28 eV (33%) in rev-vdW-DF2, 0.48 eV (56%) in RPBE. Of 5 differences over 0.3 eV between those cases, r²SCAN+rVV10 had the right sign in 3, and was off by 0.45 eV (55%) on average. One reference was measured in supercritical CO₂, and one is our slope through two measured rates. No barrier of a metal precursor, or on a nitride, was checked. As a rough test of energies, one molecule's ligand exchanges in r²SCAN+rVV10 released this share of a whole cycle's measured heat, which includes the film's condensation: 72% for Al₂O₃.", "In 97 random steps of this kind, searched with one potential, a second search with twice the tries found a path more than 0.1 eV lower, or one with no barrier, in 16, where barriers averaged 0.9 eV. Three slower ones hadn't ended, and neither search can find a mechanism that wasn't among its routes.", "On our structures, mostly of non-metals, VASP's single points repeated 133 of r²SCAN+rVV10's barriers to 0.008 eV on average (1% of their mean size), and 159 reaction energies to 0.012 eV (1%). A finer k-mesh moved such values by under 0.01 eV on average (under 1%), and by 0.17 eV at most.", "Energies are electronic ones, extrapolated to no smearing, with no zero-point, thermal or entropy terms and no spin–orbit coupling. They hold for this slab and coverage, and the slab's size wasn't varied for this case."], "reacting_bonds": {"site_and_mechanism": "at the grafted Mo, with the molecule's proton passed on by an OH bonded to one Si", "bonds_to_form": ["Mo112–S150", "H151–O105", "H109–N142"], "bonds_to_break": ["S150–H151", "O105–H109"], "bonds_free_to_break_or_stay": ["Mo112–N142"]}, "outcome": "Three saddles were found on the path. The path's largest rise is from intermediate 2 to the products apart.", "values": [{"quantity": "barrier", "definition": "The energy of saddle 3 less that of intermediate 2. It's the path's largest rise from a minimum to a later saddle. In RPBE, another of the path's saddles or minima gives a larger value, which is the one given.", "eV": {"r²SCAN+rVV10": 0.56, "HSE06-D3(BJ)": 0.44, "rev-vdW-DF2": 0.51, "RPBE": 0.36, "ωB97M-V": 0.65}, "agreement": "The slab's 4 methods with dispersion span 0.21 eV, or 38% of r²SCAN+rVV10's value.", "zero_point_term_to_add_eV": {"r²SCAN+rVV10": 0.02}}, {"quantity": "saddle's energy from the gas", "definition": "The energy of saddle 1 less that of the reactants apart. It's negative where the saddle lies below the gas's level. In RPBE, another of the path's saddles or minima gives a larger value, which is the one given.", "eV": {"r²SCAN+rVV10": -0.14, "HSE06-D3(BJ)": -0.18, "rev-vdW-DF2": -0.17, "RPBE": 0.37, "ωB97M-V": -0.03}, "agreement": "The slab's 4 methods with dispersion agree on the sign, and span 0.15 eV, or 107% of r²SCAN+rVV10's value. RPBE, without dispersion, has the opposite sign to r²SCAN+rVV10.", "zero_point_term_to_add_eV": {"r²SCAN+rVV10": 0.02}}, {"quantity": "reverse barrier", "definition": "The energy of saddle 1 less that of intermediate 2. It's the largest such rise on the way back from the path's end.", "eV": {"r²SCAN+rVV10": 0.74, "HSE06-D3(BJ)": 0.62, "rev-vdW-DF2": 0.57, "RPBE": 0.09, "ωB97M-V": 0.89}, "agreement": "The slab's 4 methods with dispersion span 0.32 eV, or 43% of r²SCAN+rVV10's value.", "zero_point_term_to_add_eV": {"r²SCAN+rVV10": -0.13}}, {"quantity": "largest rise", "definition": "Each method's own largest rise from one state to a later one, between the reactants and the products, among the states that it calculated. In r²SCAN+rVV10 it's from intermediate 2 to the products apart.", "eV": {"r²SCAN+rVV10": 0.92, "HSE06-D3(BJ)": 0.76, "rev-vdW-DF2": 0.82, "RPBE": 0.46, "ωB97M-V": 0.92}, "agreement": "The slab's 4 methods with dispersion span 0.16 eV, or 17% of r²SCAN+rVV10's value.", "zero_point_term_to_add_eV": {"r²SCAN+rVV10": -0.04}}, {"quantity": "adsorption energy", "definition": "The energy of the adsorbed complex less that of the reactants apart. It's negative where the gas binds, before it reacts. Only places near the reacting sites were searched.", "eV": {"r²SCAN+rVV10": -0.46, "HSE06-D3(BJ)": -0.51, "rev-vdW-DF2": -0.43, "RPBE": 0.01, "ωB97M-V": -0.41}, "agreement": "The slab's 4 methods with dispersion agree on the sign, and span 0.10 eV, or 22% of r²SCAN+rVV10's value.", "zero_point_term_to_add_eV": {"r²SCAN+rVV10": 0.07}}, {"quantity": "reaction energy", "definition": "The energy of the products apart less that of the reactants apart. It's negative where the step releases energy. The surface after was relaxed from this path's end, and may not be in its lowest form.", "eV": {"r²SCAN+rVV10": 0.04, "HSE06-D3(BJ)": -0.05, "rev-vdW-DF2": 0.09, "RPBE": -0.26, "ωB97M-V": 0.0}, "agreement": "The slab's 4 methods with dispersion disagree on the sign, and span 0.14 eV. RPBE, without dispersion, has the opposite sign to r²SCAN+rVV10.", "zero_point_term_to_add_eV": {"r²SCAN+rVV10": 0.12}}, {"quantity": "reaction energy to the lowest product found", "definition": "The same equation's energy, to the lowest product of a separate search over sites and conformers, which a learned potential proposed and DFT relaxed. No path to that product was calculated. This case's series take this value. Its route or site, before it relaxed: at the grafted Mo, with the molecule's proton passed on by an OH bonded to one Si. In it O105 is bonded to H151 and Si82; Mo112 is bonded to N117, N131, O98 and S150; S150 is bonded to H152 and Mo112; H151 is bonded to O105.", "eV": {"r²SCAN+rVV10": -0.23, "HSE06-D3(BJ)": -0.34, "rev-vdW-DF2": -0.2, "RPBE": -0.57, "ωB97M-V": -0.27}, "agreement": "The slab's 4 methods with dispersion agree on the sign, and span 0.14 eV, or 61% of r²SCAN+rVV10's value. RPBE, without dispersion, has the same sign as r²SCAN+rVV10."}, {"quantity": "reaction energy before anything leaves", "definition": "The energy of the path's end less that of the reactants apart.", "eV": {"r²SCAN+rVV10": -0.46, "HSE06-D3(BJ)": -0.44, "rev-vdW-DF2": -0.31, "RPBE": 0.46, "ωB97M-V": -0.45}, "agreement": "The slab's 4 methods with dispersion agree on the sign, and span 0.15 eV, or 33% of r²SCAN+rVV10's value. RPBE, without dispersion, has the opposite sign to r²SCAN+rVV10.", "zero_point_term_to_add_eV": {"r²SCAN+rVV10": 0.22}}, {"quantity": "desorption energy of what leaves", "definition": "The energy of the products apart less that of the path's end. It includes the surface's relaxation afterwards, and no barrier to it was searched for.", "eV": {"r²SCAN+rVV10": 0.5, "HSE06-D3(BJ)": 0.4, "rev-vdW-DF2": 0.4, "RPBE": -0.72, "ωB97M-V": 0.44}, "agreement": "The slab's 4 methods with dispersion agree on the sign, and span 0.10 eV, or 20% of r²SCAN+rVV10's value. RPBE, without dispersion, has the opposite sign to r²SCAN+rVV10.", "zero_point_term_to_add_eV": {"r²SCAN+rVV10": -0.11}}], "rate_constants": {"about": "log₁₀ of rates in s⁻¹ over one saddle at one site, by harmonic transition-state theory. Each takes its method's energies, and r²SCAN+rVV10's quantum vibrations of the atoms that the zero-point terms cover, with those under 50 cm⁻¹ raised to that. The spread is that of the methods with dispersion. It isn't the whole error, since tunnelling, other paths, anharmonic motion and the other atoms' entropy are left out. None is given where a barrier is too low for the theory, or from a molecule that the method binds by under 3kT. They haven't been checked against measurements, and aren't rates of growth or etching.", "tables": [{"of": "From the gas over saddle 1. It's for a free site and an ideal gas at 1 Torr, and holds while adsorbed molecules mostly desorb again. None is given where they would mostly fill the site. In RPBE another saddle or minimum gives a larger rise, so there the step is probably slower. The products lie above this saddle, so the whole step can be far slower.", "rates": [{"celsius": 100, "log10_per_second": {"r²SCAN+rVV10": 3.4, "HSE06-D3(BJ)": 4.0, "rev-vdW-DF2": 3.8, "RPBE": -2.5, "ωB97M-V": 2.0}, "spread_in_decades": 2.0}, {"celsius": 200, "log10_per_second": {"r²SCAN+rVV10": 3.1, "HSE06-D3(BJ)": 3.5, "rev-vdW-DF2": 3.4, "RPBE": -1.6, "ωB97M-V": 1.9}, "spread_in_decades": 1.6}, {"celsius": 300, "log10_per_second": {"r²SCAN+rVV10": 2.9, "HSE06-D3(BJ)": 3.2, "rev-vdW-DF2": 3.1, "RPBE": -1.0, "ωB97M-V": 1.9}, "spread_in_decades": 1.3}, {"celsius": 400, "log10_per_second": {"r²SCAN+rVV10": 2.8, "HSE06-D3(BJ)": 3.1, "rev-vdW-DF2": 3.0, "RPBE": -0.5, "ωB97M-V": 1.9}, "spread_in_decades": 1.2}]}, {"of": "From intermediate 2 over saddle 3. In RPBE another saddle or minimum gives a larger rise, so there the step is probably slower. The products lie above this saddle, so the whole step can be far slower.", "rates": [{"celsius": 100, "log10_per_second": {"r²SCAN+rVV10": 4.1, "HSE06-D3(BJ)": 5.7, "rev-vdW-DF2": 4.8, "RPBE": null, "ωB97M-V": 2.9}, "spread_in_decades": 2.8}, {"celsius": 200, "log10_per_second": {"r²SCAN+rVV10": 5.7, "HSE06-D3(BJ)": 7.0, "rev-vdW-DF2": 6.3, "RPBE": null, "ωB97M-V": 4.8}, "spread_in_decades": 2.2}, {"celsius": 300, "log10_per_second": {"r²SCAN+rVV10": 6.8, "HSE06-D3(BJ)": 7.8, "rev-vdW-DF2": 7.3, "RPBE": null, "ωB97M-V": 6.0}, "spread_in_decades": 1.8}, {"celsius": 400, "log10_per_second": {"r²SCAN+rVV10": 7.5, "HSE06-D3(BJ)": 8.4, "rev-vdW-DF2": 8.0, "RPBE": null, "ωB97M-V": 6.9}, "spread_in_decades": 1.5}]}, {"of": "Backwards from intermediate 2 over saddle 1. The molecule can desorb instead, so this doesn't rank gases by how readily they react.", "rates": [{"celsius": 100, "log10_per_second": {"r²SCAN+rVV10": 4.0, "HSE06-D3(BJ)": 5.6, "rev-vdW-DF2": 6.3, "RPBE": null, "ωB97M-V": 2.0}, "spread_in_decades": 4.3}, {"celsius": 200, "log10_per_second": {"r²SCAN+rVV10": 5.7, "HSE06-D3(BJ)": 7.0, "rev-vdW-DF2": 7.6, "RPBE": null, "ωB97M-V": 4.2}, "spread_in_decades": 3.4}, {"celsius": 300, "log10_per_second": {"r²SCAN+rVV10": 6.9, "HSE06-D3(BJ)": 7.9, "rev-vdW-DF2": 8.4, "RPBE": null, "ωB97M-V": 5.6}, "spread_in_decades": 2.8}, {"celsius": 400, "log10_per_second": {"r²SCAN+rVV10": 7.7, "HSE06-D3(BJ)": 8.6, "rev-vdW-DF2": 9.0, "RPBE": null, "ωB97M-V": 6.6}, "spread_in_decades": 2.4}]}]}, "notes": ["Where two minima follow each other on the path, the saddle between them wasn't located. They can differ in conformation or in bonding."], "states": {"about": "All of these are r²SCAN+rVV10's, unless a key names another method. An atom's number is its place in the cell, and a bonded neighbour is any atom within about 1.3 times the sum of the covalent radii, which at a saddle can be a mere contact. Energies count from the surface before the step, with any arriving gas far away. An imaginary wavenumber is from DFT's curvature along a direction that the optimiser's model gave, so its size is a lower limit. Stiff vibrations are the harmonic ones above 1300 cm⁻¹, of the atoms around the reacting bonds alone. A slab's gap and edges are those of the whole thin slab at its k-points, surface states and underside included, so they aren't the material's own. Where a molecule has no bound empty level, its LUMO is a state of its box. The dipole is the whole cell's, and is positive where its positive end is on top.", "in_order": [{"state": "the surface before the step", "is": "a minimum", "lengths_Å": {"H109–N142": 3.37, "O105–H109": 0.99, "Mo112–N142": 1.94}, "bonded_neighbours_Å": {"O105": "H109 0.99, Si82 1.62", "H109": "O105 0.99", "Mo112": "N131 1.74, N117 1.78, N142 1.94, O98 1.92", "N142": "C141 1.45, C143 1.45, Mo112 1.94"}, "bader_charges_e": {"O105": -1.51, "H109": 0.63, "Mo112": 2.35, "N142": -1.17}, "gap_eV": {"r²SCAN+rVV10": 3.62, "HSE06-D3(BJ)": 4.5}, "band_edges_from_the_vacuum_eV": {"r²SCAN+rVV10": {"highest_filled": -5.55, "lowest_empty": -1.92}, "HSE06-D3(BJ)": {"highest_filled": -6.11, "lowest_empty": -1.61}}, "dipole_e_Å": 0.54}, {"state": "the arriving gas", "is": "a molecule of H₂S", "lengths_Å": {"S150–H151": 1.34}, "stiff_vibrations_per_cm": [2703, 2716], "bonded_neighbours_Å": {"S150": "H152 1.34, H151 1.34", "H151": "S150 1.34"}, "bader_charges_e": {"S150": 0.05, "H151": -0.03}, "homo_lumo_gap_eV": {"r²SCAN+rVV10": 6.17, "HSE06-D3(BJ)": 6.44}}, {"state": "the adsorbed complex", "is": "a minimum off the path, the lowest that was found with the gas whole, which may lie at another site", "energy_eV": -0.46, "lengths_Å": {"S150–H151": 1.36, "S150–H111": 2.3, "H151–O105": 1.98}, "bonded_neighbours_Å": {"O105": "H109 1.00, Si82 1.62", "H111": "O107 0.98", "S150": "H152 1.34, H151 1.36", "H151": "S150 1.36"}, "bader_charges_e": {"O105": -1.5, "H111": 0.61, "S150": -0.07, "H151": 0.09, "sum over the atoms from the gas": 0.03}, "gap_eV": {"r²SCAN+rVV10": 3.51, "HSE06-D3(BJ)": 4.4}, "dipole_e_Å": 0.52}, {"state": "the path's start", "is": "a minimum", "energy_eV": -0.35, "lengths_Å": {"Mo112–S150": 6.33, "H151–O105": 2.09, "H109–N142": 1.88, "S150–H151": 1.35, "O105–H109": 0.99, "Mo112–N142": 1.98}}, {"state": "saddle 1", "is": "a saddle", "energy_eV": -0.14, "lengths_Å": {"Mo112–S150": 5.91, "H151–O105": 1.82, "H109–N142": 1.18, "S150–H151": 1.38, "O105–H109": 1.33, "Mo112–N142": 2.09}, "angles_deg": {"H151–S150–Mo112": 35, "N142–Mo112–S150": 30, "S150–H151–O105": 175, "H109–O105–H151": 98, "O105–H109–N142": 177, "Mo112–N142–H109": 102}, "imaginary_wavenumber_per_cm": 78, "bonded_neighbours_Å": {"O105": "Si82 1.59", "H109": "N142 1.18", "Mo112": "N131 1.73, N117 1.75, N142 2.09, O98 1.88", "N142": "H109 1.18, C143 1.47, C141 1.48, Mo112 2.09", "S150": "H152 1.34, H151 1.38", "H151": "S150 1.38"}, "bader_charges_e": {"O105": -1.54, "H109": 0.56, "Mo112": 2.33, "N142": -1.19, "S150": -0.13, "H151": 0.17}, "gap_eV": {"r²SCAN+rVV10": 3.58, "HSE06-D3(BJ)": 4.53}, "dipole_e_Å": 0.97}, {"state": "intermediate 1", "is": "a minimum", "energy_eV": -0.14, "lengths_Å": {"Mo112–S150": 5.79, "H151–O105": 1.77, "H109–N142": 1.13, "S150–H151": 1.39, "O105–H109": 1.41, "Mo112–N142": 2.1}}, {"state": "intermediate 2", "is": "a minimum", "energy_eV": -0.88, "lengths_Å": {"Mo112–S150": 4.32, "H151–O105": 2.34, "H109–N142": 1.02, "S150–H151": 1.35, "O105–H109": 2.27, "Mo112–N142": 2.25}, "bonded_neighbours_Å": {"O105": "Si82 1.60, Mo112 2.07", "H109": "N142 1.02", "Mo112": "N117 1.74, N131 1.77, N142 2.25, O98 1.95, O105 2.07", "N142": "H109 1.02, C143 1.47, C141 1.48, Mo112 2.25", "S150": "H152 1.34, H151 1.35", "H151": "S150 1.35"}, "bader_charges_e": {"O105": -1.52, "H109": 0.41, "Mo112": 2.43, "N142": -1.09, "S150": -0.04, "H151": 0.09}, "gap_eV": {"r²SCAN+rVV10": 3.67, "HSE06-D3(BJ)": 4.65}, "dipole_e_Å": 1.16, "other_bonds_since_the_reactants": "O105–Mo112 formed"}, {"state": "saddle 2", "is": "a saddle", "energy_eV": -0.64, "lengths_Å": {"Mo112–S150": 4.09, "H151–O105": 1.3, "H109–N142": 1.02, "S150–H151": 1.57, "O105–H109": 2.31, "Mo112–N142": 2.24}, "angles_deg": {"H151–S150–Mo112": 32, "N142–Mo112–S150": 56, "S150–H151–O105": 175, "H109–O105–H151": 57, "O105–H109–N142": 97, "Mo112–N142–H109": 105}, "imaginary_wavenumber_per_cm": 521, "bonded_neighbours_Å": {"O105": "Si82 1.63, Mo112 2.25", "H109": "N142 1.02", "Mo112": "N131 1.73, N117 1.75, N142 2.24, O98 1.93, O105 2.25", "N142": "H109 1.02, C143 1.47, C141 1.48, Mo112 2.24", "S150": "H152 1.34, H151 1.57", "H151": "S150 1.57"}, "bader_charges_e": {"O105": -1.49, "H109": 0.41, "Mo112": 2.39, "N142": -1.1, "S150": -0.42, "H151": 0.41}, "gap_eV": {"r²SCAN+rVV10": 3.57, "HSE06-D3(BJ)": 4.56}, "dipole_e_Å": 1.0}, {"state": "intermediate 3", "is": "a minimum", "energy_eV": -0.7, "lengths_Å": {"Mo112–S150": 4.19, "H151–O105": 1.06, "H109–N142": 1.03, "S150–H151": 1.89, "O105–H109": 2.34, "Mo112–N142": 2.22}, "other_bonds_since_the_reactants": "O105–Mo112 formed"}, {"state": "intermediate 4", "is": "a minimum", "energy_eV": -0.33, "lengths_Å": {"Mo112–S150": 3.84, "H151–O105": 0.99, "H109–N142": 1.07, "S150–H151": 2.12, "O105–H109": 3.07, "Mo112–N142": 2.12}}, {"state": "saddle 3", "is": "a saddle", "energy_eV": -0.32, "lengths_Å": {"Mo112–S150": 3.46, "H151–O105": 0.99, "H109–N142": 1.05, "S150–H151": 2.12, "O105–H109": 3.51, "Mo112–N142": 2.14}, "angles_deg": {"H151–S150–Mo112": 82, "N142–Mo112–S150": 62, "S150–H151–O105": 160, "H109–O105–H151": 47, "O105–H109–N142": 106, "Mo112–N142–H109": 98}, "imaginary_wavenumber_per_cm": 26, "bonded_neighbours_Å": {"O105": "H151 0.99, Si82 1.60", "H109": "N142 1.05", "Mo112": "N131 1.73, N117 1.74, N142 2.14, O98 1.90", "N142": "H109 1.05, C143 1.47, C141 1.48, Mo112 2.14", "S150": "H152 1.34", "H151": "O105 0.99"}, "bader_charges_e": {"O105": -1.5, "H109": 0.45, "Mo112": 2.3, "N142": -1.16, "S150": -0.6, "H151": 0.61}, "gap_eV": {"r²SCAN+rVV10": 2.69, "HSE06-D3(BJ)": 3.49}, "dipole_e_Å": 0.89}, {"state": "the path's end", "is": "a minimum", "energy_eV": -0.46, "lengths_Å": {"Mo112–S150": 2.76, "H151–O105": 0.98, "H109–N142": 1.02, "S150–H151": 2.16, "O105–H109": 3.99, "Mo112–N142": 2.23}, "bonded_neighbours_Å": {"O105": "H151 0.98, Si82 1.61", "H109": "N142 1.02", "Mo112": "N131 1.72, N117 1.77, N142 2.23, O98 1.93, S150 2.76", "N142": "H109 1.02, C143 1.47, C141 1.48, Mo112 2.23", "S150": "H152 1.34, Mo112 2.76", "H151": "O105 0.98"}, "bader_charges_e": {"O105": -1.48, "H109": 0.41, "Mo112": 2.3, "N142": -1.11, "S150": -0.58, "H151": 0.6}, "gap_eV": {"r²SCAN+rVV10": 3.25, "HSE06-D3(BJ)": 4.14}, "dipole_e_Å": 1.1}, {"state": "the surface after the step", "is": "a minimum", "lengths_Å": {"Mo112–S150": 2.37, "H151–O105": 0.96, "S150–H151": 2.5}, "stiff_vibrations_per_cm": [2680, 3772], "bonded_neighbours_Å": {"O105": "H151 0.96, Si82 1.61", "Mo112": "N131 1.72, N117 1.75, O98 1.91, S150 2.37", "S150": "H152 1.34, Mo112 2.37", "H151": "O105 0.96"}, "bader_charges_e": {"O105": -1.46, "Mo112": 2.22, "S150": -0.4, "H151": 0.62}, "gap_eV": {"r²SCAN+rVV10": 3.66, "HSE06-D3(BJ)": 4.51}, "band_edges_from_the_vacuum_eV": {"r²SCAN+rVV10": {"highest_filled": -6.28, "lowest_empty": -2.62}, "HSE06-D3(BJ)": {"highest_filled": -6.81, "lowest_empty": -2.3}}, "dipole_e_Å": 0.4}, {"state": "the leaving gas", "is": "a molecule of C₂H₇N", "lengths_Å": {"H109–N142": 1.01}, "bonded_neighbours_Å": {"H109": "N142 1.01", "N142": "H109 1.01, C143 1.45, C141 1.45"}, "bader_charges_e": {"H109": 0.34, "N142": -1.03}, "homo_lumo_gap_eV": {"r²SCAN+rVV10": 5.14, "HSE06-D3(BJ)": 5.59}}]}, "structures": {"about": "Positions in Å of the reacting groups and the atoms that hold them, with the vacuum along +z. The slab is periodic in its plane, so two bonded atoms may be printed a cell apart. The minima and saddles are r²SCAN+rVV10's.", "the path's start": "Si82 3.38 2.76 12.77; O98 3.44 -1.35 13.70; O105 2.95 2.20 14.24; H109 3.39 1.49 14.77; Mo112 3.58 -1.37 15.61; N117 5.01 -2.25 16.14; N131 2.13 -2.03 16.28; C141 5.14 0.99 16.53; N142 3.79 0.48 16.30; C143 2.83 1.09 17.21; H144 5.47 0.77 17.56; H145 5.85 0.54 15.84; H146 5.16 2.08 16.39; H147 3.01 0.77 18.25; H148 1.81 0.80 16.94; H149 2.92 2.18 17.17; S150 1.59 4.61 16.29; H151 2.19 3.74 15.43; H152 0.79 3.64 16.77", "saddle 1": "Si82 3.34 2.75 12.84; O98 3.49 -1.38 13.69; O105 2.91 2.16 14.26; H109 3.41 1.43 15.24; Mo112 3.54 -1.15 15.56; N117 4.85 -2.07 16.26; N131 2.02 -1.63 16.22; C141 5.29 1.20 16.13; N142 3.86 0.82 16.15; C143 3.20 1.28 17.38; H144 5.80 0.80 17.01; H145 5.78 0.80 15.24; H146 5.37 2.29 16.11; H147 3.61 0.75 18.25; H148 2.13 1.09 17.31; H149 3.37 2.35 17.51; S150 1.64 4.41 16.13; H151 2.20 3.49 15.27; H152 0.80 3.50 16.64", "saddle 2": "Si82 3.40 2.56 12.74; O98 3.35 -1.09 13.61; O105 3.17 1.78 14.15; H109 3.65 2.32 16.34; Mo112 3.46 -0.14 15.29; N117 4.55 -1.24 16.10; N131 1.90 -0.36 15.99; C141 5.63 1.89 16.03; N142 4.28 1.53 16.52; C143 4.29 1.32 17.98; H144 6.30 1.05 16.18; H145 5.57 2.13 14.96; H146 6.01 2.77 16.56; H147 4.97 0.50 18.21; H148 3.29 1.06 18.31; H149 4.63 2.22 18.49; S150 1.53 3.42 15.84; H151 2.37 2.50 14.89; H152 0.93 2.40 16.47", "saddle 3": "Si82 3.43 2.78 12.83; O98 3.28 -1.55 13.94; O105 3.40 2.18 14.31; H109 2.97 0.20 17.18; Mo112 3.25 -1.89 15.81; N117 4.49 -3.06 16.18; N131 1.74 -2.51 16.36; C141 4.95 0.34 16.64; N142 3.82 -0.40 17.24; C143 4.07 -0.82 18.63; H144 5.82 -0.32 16.55; H145 4.66 0.72 15.66; H146 5.21 1.20 17.27; H147 4.94 -1.47 18.66; H148 3.20 -1.35 19.01; H149 4.26 0.07 19.25; S150 1.26 0.92 16.11; H151 2.63 1.70 14.69; H152 0.73 -0.25 15.73", "the path's end": "Si82 3.43 2.79 12.80; O98 3.33 -1.53 13.98; O105 3.36 2.19 14.29; H109 2.63 0.22 17.68; Mo112 3.25 -1.62 15.90; N117 4.80 -2.38 16.29; N131 2.01 -2.71 16.38; C141 4.53 0.78 17.15; N142 3.55 -0.23 17.62; C143 3.92 -0.75 18.94; H144 5.49 0.29 17.00; H145 4.20 1.23 16.21; H146 4.63 1.58 17.89; H147 4.91 -1.19 18.87; H148 3.21 -1.52 19.24; H149 3.93 0.05 19.68; S150 1.34 0.37 15.75; H151 2.63 1.57 14.50; H152 0.56 -0.55 15.16"}, "notes_on_the_results": {"doubts": ["The barrier counts from intermediate 2, in which a bond has already changed, and which lies 0.43 eV below the whole adsorbed gas."]}, "run_times": ["search for the lowest product with the learned potential PET-MAD and D3(BJ), 2 runs (152 to 159 atoms): 779 to 1,005 s each on 16 vCPUs (AMD EPYC).", "first guesses at the step's saddles with the learned potential PET-MAD and D3(BJ), 2 runs (152 to 159 atoms): 811 to 1,161 s each on 16 vCPUs (AMD EPYC).", "relaxations with a learned potential, and not DFT, 3 runs (142 to 152 atoms): 22 to 63 s each on one shared H100.", "checks of the proposed structures with the learned potential PET-MAD and D3(BJ), 3 runs (152 to 159 atoms): 81 to 656 s each on 8 vCPUs (AMD EPYC, Intel Xeon).", "r²SCAN+rVV10 relaxation in our DFT code, with the learned potential PET-MAD choosing the steps, 16 runs (112 to 152 atoms): 32 to 626 s each on 16 vCPUs (AMD EPYC, Intel Xeon).", "r²SCAN+rVV10 single point in our DFT code, with a search for lower electronic states, 25 runs (112 to 152 atoms): 43 to 405 s each on 16 vCPUs (AMD EPYC, Intel Xeon, Intel Xeon 6975P-C).", "r²SCAN+rVV10 relaxation of a molecule in our DFT code, with the learned potential PET-MAD choosing the steps (47 atoms): 85 s on 16 vCPUs (Intel Xeon).", "r²SCAN+rVV10 single point of a molecule in our DFT code, with a search for lower electronic states (47 atoms): 122 s on 16 vCPUs (Intel Xeon).", "search for the step's paths with the learned potential PET-MAD and D3(BJ) (152 atoms): 10,420 s on 16 vCPUs (AMD EPYC).", "searches for saddles and their ends with a learned potential, and not DFT, 3 runs (152 atoms): 36 to 384 s each on one shared H100.", "turning groups about their bonds, with no energies: 3 s on 4 vCPUs (AMD EPYC).", "r²SCAN+rVV10 relaxation of a molecule in our DFT code, with the learned potential PET-MAD choosing the steps, 3 runs (3 to 10 atoms): 14 to 24 s each on 8 vCPUs (AMD EPYC).", "r²SCAN+rVV10 single point of a molecule in our DFT code, with a search for lower electronic states, 3 runs (3 to 10 atoms): 20 to 23 s each on 8 vCPUs (AMD EPYC).", "r²SCAN+rVV10 search for saddles and their ends in our DFT code, with the learned potential PET-MAD choosing the steps (152 atoms): 7,963 s on 16 vCPUs (Intel Xeon).", "rev-vdW-DF2 single point in our DFT code, with a search for lower electronic states, 2 runs (142 to 149 atoms): 55 to 111 s each on 16 vCPUs (AMD EPYC, Intel Xeon).", "RPBE single point in our DFT code, with a search for lower electronic states, 2 runs (142 to 149 atoms): 36 to 87 s each on 16 vCPUs (AMD EPYC, Intel Xeon).", "HSE06-D3(BJ) single point in our DFT code, with a search for lower electronic states, 2 runs (142 to 149 atoms): 191 to 358 s each on 16 vCPUs (AMD EPYC).", "a run of our DFT code that needed more memory, 2 runs (142 atoms): 1,011 to 1,202 s each on 16 vCPUs (Intel Xeon, Intel Xeon 6975P-C).", "ωB97M-V single point in our DFT code, with a search for lower electronic states (142 atoms): 53 s on one H100.", "rev-vdW-DF2 single point of a molecule in our DFT code, with a search for lower electronic states, 2 runs (3 to 10 atoms): 12 to 13 s each on 8 vCPUs (AMD EPYC).", "RPBE single point of a molecule in our DFT code, with a search for lower electronic states, 2 runs (3 to 10 atoms): 6 to 8 s each on 8 vCPUs (AMD EPYC).", "HSE06-D3(BJ) single point of a molecule in our DFT code, with a search for lower electronic states, 2 runs (3 to 10 atoms): 11 to 15 s each on 8 vCPUs (AMD EPYC).", "ωB97M-V single point of a molecule in our DFT code, with a search for lower electronic states, 2 runs (3 to 10 atoms): 30 to 56 s each on 8 vCPUs (AMD EPYC).", "ωB97M-V single point in our DFT code, with a search for lower electronic states (149 atoms): 609 s on 16 vCPUs (AMD EPYC).", "rev-vdW-DF2 single points on 7 structures in our DFT code, with a search for lower electronic states (152 atoms): 840 s on 16 vCPUs (Intel Xeon).", "RPBE single points on 7 structures in our DFT code, with a search for lower electronic states (152 atoms): 468 s on 16 vCPUs (AMD EPYC).", "HSE06-D3(BJ) single points on 7 structures in our DFT code, with a search for lower electronic states (152 atoms): 2,039 s on 16 vCPUs (AMD EPYC).", "ωB97M-V single points on 7 structures in our DFT code, with a search for lower electronic states (152 atoms): 294 s on one H100.", "r²SCAN+rVV10 force constants by finite differences in our DFT code, 8 runs (142 to 152 atoms): 461 to 3,108 s each on 16 vCPUs (AMD EPYC, Intel Xeon).", "r²SCAN+rVV10 force constants by finite differences in our DFT code, 2 runs (3 to 10 atoms): 31 to 197 s each on 8 vCPUs (AMD EPYC)."]}